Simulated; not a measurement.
{"formula": "PbB2Cl8", "space_group": "C2/c", "property": "electric field gradients and quadrupole couplings", "method": {"name": "r²SCAN+rVV10", "program": "dft", "known_error": "In our tests on 74 crystals, 83 quadrupole couplings of various elements lay typically 10% from the measured ones, and within 25% four times in five, though small ones can be far off."}, "notes": ["The gradients are for atoms at rest. Vzz is the tensor's principal value of largest size. A coupling is the size of eQVzz/h, for the isotope's tabulated quadrupole moment Q (Stone, IAEA, INDC(NDS)-0833, 2021). A site's number counts its element's sites in the structure's order.", "Spin–orbit coupling is left out, which can move the gradients at and beside Pb. In our tests it moved some heavy elements' by next to nothing, and Bi's in Bi₂Se₃ by over half.", "We haven't compared a gradient at Pb with measurement, so the known error doesn't cover it.", "The remaining notes are on the crystal's structure and ground state.", "Without spin–orbit coupling, the gap in r²SCAN+rVV10 of a halide of Tl or Pb is typically about 10% too narrow.", "With spin–orbit coupling a gap in r²SCAN+rVV10 is usually too narrow, so it needn't be nearer the real one than the gap without."], "values": {"sites": {"Pb": {"Vzz_1e21_V_per_m2": 7.29, "asymmetry": 0.64}, "B": {"Vzz_1e21_V_per_m2": -0.71, "asymmetry": 0.56, "isotope": "11B", "quadrupole_coupling_size_MHz": 0.695, "highest_NQR_line_MHz": 0.366}, "Cl1": {"Vzz_1e21_V_per_m2": 17.1, "asymmetry": 0.3, "Vzz_axis": "towards a neighbouring B", "isotope": "35Cl", "quadrupole_coupling_size_MHz": 33.9, "highest_NQR_line_MHz": 17.2}, "Cl2": {"Vzz_1e21_V_per_m2": 23.6, "asymmetry": 0.07, "Vzz_axis": "towards a neighbouring B", "isotope": "35Cl", "quadrupole_coupling_size_MHz": 46.7, "highest_NQR_line_MHz": 23.4}, "Cl3": {"Vzz_1e21_V_per_m2": 19.1, "asymmetry": 0.47, "Vzz_axis": "towards a neighbouring B", "isotope": "35Cl", "quadrupole_coupling_size_MHz": 37.7, "highest_NQR_line_MHz": 19.6}, "Cl4": {"Vzz_1e21_V_per_m2": 19.9, "asymmetry": 0.47, "Vzz_axis": "towards a neighbouring B", "isotope": "35Cl", "quadrupole_coupling_size_MHz": 39.3, "highest_NQR_line_MHz": 20.4}}}, "structure": {"cell": {"a": 15.483, "b": 8.938, "c": 9.802, "beta": 128.1}, "sites": [["Pb", "4e", 0, 0.0385, 0.25], ["B", "8f", 0.1019, 0.2626, 0.0634], ["Cl", "8f", 0.0475, 0.1933, 0.5794], ["Cl", "8f", 0.1113, 0.4417, -0.0074], ["Cl", "8f", 0.1486, 0.2697, 0.2913], ["Cl", "8f", 0.1864, 0.1181, 0.056]], "relaxed_in": "r²SCAN+rVV10", "starting_structure": "a calculated one from the Alexandria database"}, "ground_state": {"method": "r²SCAN+rVV10", "program": "dft", "energy_above_hull_meV_per_atom": 38, "magnetic_order": "none"}, "notes_on_the_results": {"notes": ["By Löwdin's projections, Cl2's p orbital along the axis of Vzz holds 1.46 electrons, and the two across it 1.90 each on average; Cl3's p orbital along the axis of Vzz holds 1.50 electrons, and the two across it 1.87 each on average; Cl4's p orbital along the axis of Vzz holds 1.49 electrons, and the two across it 1.87 each on average. These counts move charge from anions to cations, so they compare only between sites with like neighbours, and to about 0.03 electron. In our tests such counts followed large changes of a gradient, but not always those of about 10%."]}, "run_times": {"this_property": ["r²SCAN+rVV10 single point with electric field gradients (22 atoms, 72 k-points): 15 s on 16 vCPUs (Intel Xeon).", "r²SCAN+rVV10 single point (22 atoms, 72 k-points): 22 s on 16 vCPUs (Intel Xeon).", "Together these used 9.9 vCPU-minutes."]}}